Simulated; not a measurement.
{"material": "amorphous Sb₅₉Te₄₁", "family": "infrared chalcogenide glasses", "design": {"base": "Te", "second": "Sb", "second_percent": 59, "third": null, "third_percent": 0, "fourth": null, "fourth_percent": 0}, "nominal_atomic_percent": {"Sb": 59.0, "Te": 41.0}, "method": "A learned potential (a NEP) cooled 6 melts of about 101 atoms (starting temperature 1200 K) at 2.1 to 6.3 K/ps, under 0.3 GPa, and another, PET-MAD, annealed them. r²SCAN+rVV10 then relaxed each glass's atoms and volume at 0 K. The melts were cooled under a load, which was chosen to bring six trial glasses near their measured densities. So fast a quench leaves more disorder than a real glass has, and the composition may really crystallise or unmix. The cells were relaxed in r²SCAN+rVV10 at one k-point, without spin, first by VASP and then more tightly by our DFT code, which moved a cell's atoms by up to 0.38 Å. The density, the neighbours, the spectrum and HSE06's levels are our DFT code's, of the cells as it left them. The moduli, the formation energy and any dielectric constant are VASP's, of the cells as VASP had left them. A cell counts as relaxed if no force is over 0.15 eV/Å. A learned potential proposes how the ions follow a strain or a field, and directions in which it slides are pinned. That can leave one cell's modulus a fifth too high. The moduli are Voigt's averages, an upper bound. Neighbours are counted within 0.4 Å of the sum of their covalent radii but not across four-membered rings, and their means are over the atoms. The mean bond length averages each kind of bond's median. The formation energy is from the elements' crystals and molecules, whose runs had their own cutoff and k-meshes, with no correction. The electrons' responses are plain r²SCAN's. The spectrum is our DFT code's, of independent electrons on a 2×2×2 mesh, with the empty bands raised by HSE06's shift. Tauc's line is fitted where α is 100,000 to 400,000 per cm. The index is at 1550 nm, from that spectrum alone. The index leaves out the defects' absorption, below the Tauc gap or under 0.25 eV in r²SCAN. A nearly gapless cell's index can be a fifth from the others'. The gap between a cell's HSE06 levels is left out where its gap at Γ in r²SCAN+rVV10 is under 0.25 eV, as such a cell may have a lower state with spin. In plain r²SCAN the mean gap of the cells whose HSE06 gaps are given is 0.37 eV at Γ, but 0.18 eV on the spectrum's mesh, so a gap at Γ can overstate a cell's band gap.", "check_against_measurements": {"summary": "Against measurements on chalcogenide films and glasses, this method's mean error, and its root-mean-square error in a change, were: density 3% low and 4% (32 cases, and 1 with no value); Young's modulus 14% low and 20% (32 cases); index 7% high and 11% (18 cases); dielectric constant κ 4% high and 24% (8 cases, and 2 with no value); Tauc gap 22% low and 29% (27 cases). Over amorphous materials of all sorts, they were 1% high and 2% for 50 bond lengths, and 1% high and 13% for 53 coordination numbers. Between like materials the Tauc gap did no better than predicting no change. There were too few cases to judge dielectric constant κ. No formation energy or thermal conductivity was compared. The check didn't have our DFT code's relaxation, spectra and levels, so the errors with those are untested.", "properties": {"density": {"bar": "met", "least_change_taken_as_resolved": "10%"}, "Young's modulus": {"bar": "missed, with an error in a change of 20%, against a bar of 13% and 44% for predicting no change", "least_change_taken_as_resolved": "22%"}, "refractive index": {"bar": "missed, with an error in a change of 11%, against a bar of 3.5% and 22% for predicting no change", "least_change_taken_as_resolved": "13%"}, "mean bond length": {"bar": "missed, with an error in a change of 2.7% among films, against a bar of 2% and 22% for predicting no change", "least_change_taken_as_resolved": "4%"}, "mean coordination number": {"bar": "missed, with an error in a change of 13% (15% among films), against a bar of 10% and 69% for predicting no change", "least_change_taken_as_resolved": "17%"}}, "failed": {"Tauc gap, between like materials": "an error in a change of 29%, against a bar of 9% and 24% for predicting no change"}}, "density_g_per_cm3": {"mean": 5.985, "standard_error": 0.022, "cells": 4}, "youngs_modulus_gpa": null, "refractive_index": {"mean": 5.439, "standard_error": 0.088, "cells": 4}, "tauc_gap_ev": {"mean": 0.445, "standard_error": 0.015, "cells": 4}, "mean_coordination": {"mean": 2.733, "standard_error": 0.034, "cells": 4}, "mean_bond_length_angstrom": {"mean": 2.888, "standard_error": 0.004, "cells": 4}, "formation_energy_ev_per_atom": {"mean": 0.047, "standard_error": 0.003, "cells": 4}, "reuss_lower_bound_on_youngs_modulus_gpa": null, "neighbours": {"Sb": {"Sb": {"number": 1.672, "median_distance_angstrom": 2.913}, "Te": {"number": 1.466, "median_distance_angstrom": 2.874}}, "Te": {"Sb": {"number": 2.102, "median_distance_angstrom": 2.874}, "Te": {"number": 0.048, "median_distance_angstrom": 2.905}}}, "spectrum": {"note": "Near and below the gap it includes the defect states that so fast a quench leaves. There one cell's transition can dominate, and so coarse a mesh can exaggerate it. Points that those lowest transitions dominate are left out.", "photon_energy_ev": [0.9, 1.4, 1.9, 2.4, 2.9, 3.4], "epsilon_2": [12.793, 20.574, 25.095, 25.866, 22.096, 17.471]}, "each_cells_hse06_gap_between_levels_at_gamma_ev": [0.412, 0.507, 0.686, null], "hse06_shift_of_the_spectrum_ev": 0.215, "each_cells_refractive_index": [5.543, 5.396, 5.605, 5.206], "notes_on_the_results": {"why_null": "Values of youngs_modulus_gpa and reuss_lower_bound_on_youngs_modulus_gpa that aren't known to be sound are left out.", "remarks": ["4 of the 6 melts showed Bragg peaks at first, and ended amorphous only when cooled again, faster.", "2 of the 6 melts ended with crystallites or stacked layers, and are left out.", "Cell 2 gave no response to a field. As VASP had left it, its Born charges missed their sum rule by over 0.1 e an atom, as a stalled run's can, and it is left out.", "Cell 4 gave no response to a field. The electrons didn't reach self-consistency.", "HSE06's highest filled and lowest empty levels at Γ may be a defect's.", "HSE06's shift is how much further apart it puts the six levels on each side of the gap, on average, than r²SCAN does.", "Tauc's line is fitted to the cells' mean r²SCAN spectrum of independent electrons, raised by HSE06's shift, where α is 100,000 to 400,000 cm⁻¹.", "The cells that have a spectrum have a mean density of 5.985 g/cm³.", "These cells' mean spectrum absorbs at the index's wavelength (α is about 80,000 cm⁻¹), so that figure is the real part."]}, "run_times": ["melt and quench on a learned NEP in LAMMPS, and an anneal on PET-MAD-S 1.6, 6 runs (98 to 102 atoms): 1,273 to 1,365 s each on 4 vCPUs (AMD EPYC).", "r²SCAN+rVV10 relaxation in our DFT code, 4 runs (98 to 102 atoms): 73 to 157 s each on 8 vCPUs (Intel Xeon).", "r²SCAN optical spectrum and HSE06 levels in our DFT code, 4 runs (98 to 102 atoms): 117 to 228 s each on 16 vCPUs (AMD EPYC, Intel Xeon)."]}